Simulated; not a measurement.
{"formula": "Bi4(P2Se6)3", "space_group": "P2_1/c", "property": "Bader charges", "method": {"name": "r²SCAN+rVV10, with Bader's analysis of the density", "program": "our DFT code", "known_error": "In our tests on over 100 crystals, our DFT code's and VASP's mean charges of an element differed by 0.01 e in the median, and by about 0.3 e at most, in perchlorates, where our DFT code's match a calculation with all the electrons."}, "notes": ["Sites are numbered by element in the order of the structure's list, and are given only where an element's atoms differ by 0.05 e or more.", "A Bader charge is not an oxidation state: in a salt it's usually smaller, and in an alloy it also counts how the atoms share the space.", "Our own script averages the atoms' charges, and gives any maximum of the density on a bond between two like atoms of a non-metal or metalloid to those atoms.", "The values leave out spin–orbit coupling.", "The remaining notes are on the crystal's structure and ground state.", "Without spin–orbit coupling, the gap in r²SCAN+rVV10 of a compound of Pb, Bi or Po can be far wider than the real one, as it is in PbTe and Bi₂Te₃.", "With spin–orbit coupling a gap in r²SCAN+rVV10 is usually too narrow, so it needn't be nearer the real one than the gap without."], "caution": "The crystal's structure or ground state is in some doubt; see the notes after the results.", "values": {"mean_charges_e": {"Bi": 1.2, "P": 0.4, "Se": -0.4}, "charges_of_unlike_sites_e": {"Se1": -0.34, "Se2": -0.35, "Se3": -0.47, "Se4": -0.41, "Se5": -0.39, "Se6": -0.44, "Se7": -0.43, "Se8": -0.41, "Se9": -0.37}, "mean_basin_volumes_Å3": {"Bi": 23.7, "P": 14.7, "Se": 31.5}}, "structure": {"cell": {"a": 9.601, "b": 7.463, "c": 22.839, "beta": 113.1}, "sites": [["Bi", "4e", 0.0705, 0.0813, 0.3366], ["Bi", "4e", 0.3872, 0.1848, 0.6474], ["P", "4e", 0.0755, 0.062, 0.1446], ["P", "4e", 0.2456, 0.6583, 0.6863], ["P", "4e", 0.4251, 0.5587, 0.9532], ["Se", "4e", 0.1218, 0.1527, 0.0624], ["Se", "4e", 0.1491, 0.0545, 0.88], ["Se", "4e", 0.1522, 0.2363, 0.7206], ["Se", "4e", 0.1588, 0.6399, 0.1092], ["Se", "4e", 0.2015, 0.5889, 0.9571], ["Se", "4e", 0.2211, 0.7398, 0.2713], ["Se", "4e", 0.4288, 0.1333, 0.3816], ["Se", "4e", 0.4695, 0.5448, 0.7034], ["Se", "4e", 0.4712, 0.1828, 0.0516]], "relaxed_in": "r²SCAN+rVV10", "starting_structure": "a calculated one from the Materials Project"}, "ground_state": {"method": "r²SCAN+rVV10", "program": "our DFT code", "energy_above_hull_meV_per_atom": 0, "magnetic_order": "none"}, "notes_on_the_results": {"notes": ["The remaining notes are on the crystal's structure and ground state.", "The ground state's band edges weren't searched for again with spin–orbit coupling, so its gap with that may be too wide."]}, "run_times": {"this_property": ["Our DFT code, r²SCAN+rVV10 single point with Bader charges (56 atoms, 32 k-points): 99 s on 16 vCPUs (Intel Xeon)."]}}